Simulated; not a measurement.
{"material": "Au2Be", "structure_type": "space group I4/mmm", "space_group": "I4/mmm (139)", "method": "Plane-wave PAW DFT, on a perfect, fully ordered crystal. r²SCAN, PBEsol and RPBE each relaxed it at 0 K within its space group, and searched its primitive cell for a lower electronic or magnetic state. Each keeps its own lattice. The main method is r²SCAN, whose lattice and moments any further method takes, with no such search. Spin–orbit coupling is left out unless it's named. The linearised Boltzmann equation was solved with harmonic phonons and their couplings from density-functional perturbation theory. It leaves out thermal expansion, anharmonicity, defects, and scattering by other electrons or by spins. A mean resistivity is that of the mean conductivity. A mean free path is the Fermi surface's ρλ over the resistivity, unless it's weighted by the current.", "lab_check": "This method missed its lab check. At room temperature the main method differed from the measured phonon-limited resistivities of 10 compounds by a factor of 1.6 on average (7 too low). Studies of one compound can differ by 70%. It differed from 16 less certain values, most of which include defects' resistance, by a factor of 1.9 on average (15 too low).", "conventional_cell_by_method": {"r²SCAN": {"a_A": 2.8958, "c_A": 10.2656}, "PBEsol": {"a_A": 2.8986, "c_A": 9.9947}, "RPBE": {"a_A": 2.9398, "c_A": 10.4171}}, "primitive_cell_in_r²SCAN": {"vectors_A": [[-1.4479, 1.4479, 5.1328], [1.4479, -1.4479, 5.1328], [1.4479, 1.4479, -5.1328]], "fractional_sites": [["Au", 0.3583, 0.3583, 0.0], ["Au", 0.6417, 0.6417, 0.0], ["Be", 0.0, 0.0, 0.0]]}, "by_method": {"r²SCAN": {"resistivity_uohm_cm": {"295 K": {"along a": 8.22, "along c": 8.15, "mean": 8.19}, "373 K": {"along a": 10.6, "along c": 10.5, "mean": 10.5}, "673 K": {"along a": 19.5, "along c": 19.3, "mean": 19.4}}, "at_295_K": {"mean_free_path_nm": {"along a": 10.6, "along c": 10.6}, "current_weighted_mean_free_path_nm": {"along a": 11.3, "along c": 10.8}}, "on_the_0_K_Fermi_surface": {"electron_phonon_coupling": 0.518, "transport_coupling": {"along a": 0.539, "along c": 0.565}, "log_mean_phonon_meV": 10.7, "squared_plasma_energy_eV2": {"along a": 73.8, "along c": 78.1}}}, "PBEsol": {"resistivity_uohm_cm": {"295 K": {"along a": 6.72, "along c": 6.87, "mean": 6.77}, "373 K": {"along a": 8.67, "along c": 8.87, "mean": 8.74}, "673 K": {"along a": 16.1, "along c": 16.5, "mean": 16.2}}, "at_295_K": {"mean_free_path_nm": {"along a": 12.8, "along c": 12.6}, "current_weighted_mean_free_path_nm": {"along a": 13.7, "along c": 12.8}}, "on_the_0_K_Fermi_surface": {"electron_phonon_coupling": 0.412, "transport_coupling": {"along a": 0.439, "along c": 0.445}, "log_mean_phonon_meV": 12.1, "squared_plasma_energy_eV2": {"along a": 72.7, "along c": 72.5}}}, "RPBE": {"resistivity_uohm_cm": {"295 K": {"along a": 9.18, "along c": 9.04, "mean": 9.13}, "373 K": {"along a": 11.8, "along c": 11.6, "mean": 11.7}, "673 K": {"along a": 21.6, "along c": 21.2, "mean": 21.4}}, "at_295_K": {"mean_free_path_nm": {"along a": 9.8, "along c": 9.92}, "current_weighted_mean_free_path_nm": {"along a": 10.4, "along c": 10.2}}, "on_the_0_K_Fermi_surface": {"electron_phonon_coupling": 0.525, "transport_coupling": {"along a": 0.541, "along c": 0.559}, "log_mean_phonon_meV": 10.2, "squared_plasma_energy_eV2": {"along a": 66.2, "along c": 69.6}}}, "r²SCAN with spin–orbit coupling": {"resistivity_uohm_cm": {"295 K": {"along a": 9.58, "along c": 9.93, "mean": 9.7}, "373 K": {"along a": 12.3, "along c": 12.7, "mean": 12.4}, "673 K": {"along a": 22.4, "along c": 23.2, "mean": 22.6}}, "at_295_K": {"mean_free_path_nm": {"along a": 9.41, "along c": 9.34}, "current_weighted_mean_free_path_nm": {"along a": 10.1, "along c": 9.58}}, "on_the_0_K_Fermi_surface": {"electron_phonon_coupling": 0.556, "transport_coupling": {"along a": 0.582, "along c": 0.61}, "log_mean_phonon_meV": 10.3, "squared_plasma_energy_eV2": {"along a": 67.8, "along c": 68.8}}}}, "mean_resistivity_at_295_K": {"range_across_methods_as_percent_of_their_mean": 35.0, "over_copper's_in_the_same_functional": {"r²SCAN": 4.94, "PBEsol": 4.17, "RPBE": 4.89, "r²SCAN with spin–orbit coupling": 5.85}}, "convergence_in_r²SCAN_at_295_K": {"meshes": {"electrons": [30, 30, 30], "phonons": [5, 5, 5], "scattering": [20, 20, 20]}, "compared_with": {"electrons": [42, 42, 42], "phonons": [7, 7, 7], "scattering": [28, 28, 28]}, "largest_change_of_the_resistivity_along_an_axis_percent": 0.4}, "run_times": ["r²SCAN relaxation of the crystal, with a search for lower electronic states, in the DFT code (3 atoms): 310 s on 32 vCPUs (AMD EPYC 9755).", "PBEsol relaxation of the crystal, with a search for lower electronic states, in the DFT code (3 atoms): 274 s on 32 vCPUs (Intel Xeon).", "RPBE relaxation of the crystal, with a search for lower electronic states, in the DFT code (3 atoms): 218 s on 32 vCPUs (AMD EPYC 9755).", "r²SCAN phonons and phonon-limited resistivity, in the DFT code, 2 runs (3 atoms): 3,410 to 3,565 s each on 32 vCPUs (Intel Xeon).", "PBEsol phonons and phonon-limited resistivity, in the DFT code, 2 runs (3 atoms): 1,854 to 2,479 s each on 32 vCPUs (Intel Xeon).", "RPBE phonons and phonon-limited resistivity, in the DFT code, 2 runs (3 atoms): 1,091 to 1,720 s each on 32 vCPUs (AMD EPYC, AMD EPYC 9755).", "r²SCAN with spin–orbit coupling phonons and phonon-limited resistivity, in the DFT code, 2 runs (3 atoms): 26,330 to 36,062 s each on 32 vCPUs (Intel Xeon).", "r²SCAN phonons and phonon-limited resistivity, in the DFT code (3 atoms): 597 s on one H100."]}